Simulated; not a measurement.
{"formula": "Ba2Pd6As3", "space_group": "P-62m", "property": "Bader charges", "method": {"name": "r²SCAN, with Bader's analysis of the density", "program": "our DFT code", "known_error": "In our tests on over 100 crystals, our DFT code's and VASP's mean charges of an element differed by 0.01 e in the median, and by about 0.3 e at most, in perchlorates, where our DFT code's match a calculation with all the electrons."}, "notes": ["A Bader charge is not an oxidation state: in a salt it's usually smaller, and in an alloy it also counts how the atoms share the space.", "Our own script averages the atoms' charges, and gives any maximum of the density on a bond between two like atoms of a non-metal or metalloid to those atoms.", "Electrons between the atoms, as in an electride, count as an atom's unless the density has a maximum there."], "values": {"mean_charges_e": {"Ba": 1.3, "Pd": -0.25, "As": -0.36}, "mean_basin_volumes_Å3": {"Ba": 24.0, "Pd": 19.8, "As": 20.4}}, "structure": {"cell": {"a": 7.658, "c": 4.494}, "sites": [["Ba", "2c", "1/3", "2/3", 0], ["Pd", "3f", 0.2034, 0, 0], ["Pd", "3g", 0.7121, 0, 0.5], ["As", "3g", 0.3544, 0, 0.5]], "relaxed_in": "r²SCAN", "starting_structure": "a calculated one from the Alexandria database"}, "ground_state": {"method": "r²SCAN", "program": "our DFT code", "energy_above_hull_meV_per_atom": 52, "magnetic_order": "none"}, "run_times": {"this_property": ["Our DFT code, r²SCAN single point with Bader charges (11 atoms, 539 k-points): 45 s on 4 vCPUs (AMD EPYC)."]}}